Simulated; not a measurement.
{"formula": "TiMoAl2", "space_group": "P4/mmm", "property": "Bader charges", "method": {"name": "r²SCAN, with Bader's analysis of the density", "program": "our DFT code", "known_error": "In our tests on over 100 crystals, our DFT code's and VASP's mean charges of an element differed by 0.01 e in the median, and by about 0.3 e at most, in perchlorates, where our DFT code's match a calculation with all the electrons."}, "notes": ["A Bader charge is not an oxidation state: in a salt it's usually smaller, and in an alloy it also counts how the atoms share the space.", "Our own script averages the atoms' charges, and gives any maximum of the density on a bond between two like atoms of a non-metal or metalloid to those atoms.", "Electrons between the atoms, as in an electride, count as an atom's unless the density has a maximum there."], "values": {"mean_charges_e": {"Ti": 1.11, "Mo": -1.25, "Al": 0.07}, "mean_basin_volumes_Å3": {"Ti": 10.7, "Mo": 22.3, "Al": 14.2}}, "structure": {"cell": {"a": 3.835, "c": 4.184}, "sites": [["Ti", "1a", 0, 0, 0], ["Mo", "1c", 0.5, 0.5, 0], ["Al", "2e", 0, 0.5, 0.5]], "relaxed_in": "r²SCAN", "starting_structure": "a calculated one from the Alexandria database"}, "ground_state": {"method": "r²SCAN", "program": "our DFT code", "energy_above_hull_meV_per_atom": 49, "magnetic_order": "none"}, "run_times": {"this_property": ["Our DFT code, r²SCAN single point with Bader charges (4 atoms, 3,168 k-points): 19 s on 4 vCPUs (AMD EPYC)."]}}